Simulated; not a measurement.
{"formula": "Gd2Hf2O7", "space_group": "Fd-3m", "property": "thermal expansion", "method": {"name": "the quasi-harmonic approximation to first order (Grüneisen's relation), by finite displacements in r²SCAN", "program": "The DFT code for the forces and stresses, with our own scripts for the phonons and their sums", "known_error": "In our test of r²SCAN on 31 insulators without moments, mostly simple and all bonded in three dimensions, which left out unsettled results, the mean coefficient near 300 K was typically 9% from the measured one, and nine in ten were within 20%."}, "notes": ["The values leave out spin–orbit coupling.", "The remaining notes are on the crystal's structure and ground state.", "The gap in r²SCAN is typically 20 to 30% too narrow, by our tests.", "r²SCAN can choose the wrong magnetic order, or give one to a crystal that really has none."], "caution": "Some of these results are doubtful; see the notes after them.", "structure": {"origin_choice": 2, "cell": {"a": 10.536}, "sites": [["Gd", "16c", 0, 0, 0], ["Hf", "16d", 0.5, 0.5, 0.5], ["O", "8a", 0.125, 0.125, 0.125], ["O", "48f", 0.4139, 0.125, 0.125]], "relaxed_in": "r²SCAN", "starting_structure": "a calculated one from the Materials Project"}, "values": {"mean_linear_expansion_at_300_K_1e-6_per_K": null}, "ground_state": {"method": "r²SCAN", "program": "dft", "energy_above_hull_meV_per_atom": 0, "magnetic_order": "antiferromagnetic"}, "notes_on_the_results": {"notes": ["The expansion isn't settled, since at the wavevectors that were sampled some modes change so steeply with strain that by 300 K the terms which this first-order theory leaves out are large. The mode most at fault lies at 32 cm⁻¹, with 99% of its kinetic energy on Gd, and has a Grüneisen parameter of 33.2. Taken at face value it gives a mean linear coefficient of 12.8 × 10⁻⁶/K. The numbers that follow may be far off, and aren't counted as results. The phonons are frozen waves at 2 special wavevectors, in supercells of up to 44 atoms, with the crystal pulled and pushed by up to 0.8%. The wavevectors were chosen by the learned potential PET-OMat, which gives 18.2 × 10⁻⁶/K for the mean coefficient at 300 K, on a structure that the potential relaxed and DFT didn't.", "At 300 K the mean linear coefficient is 12.8 × 10⁻⁶/K. The mean coefficient is 8.9 at 100 K, 11.6 at 200 K, 13.4 at 400 K, 13.7 at 500 K, 14.0 at 700 K, 14.2 at 1000 K and 14.3 at 1300 K, and averages 13.8 from 300 to 1000 K. The modes and the stiffness are kept as at 0 K, so above 300 K a real crystal's coefficient usually rises further than these do.", "At 300 K the coefficient is the mean Grüneisen parameter, 2.75, times the heat capacity, 2.49 J/(K cm³), over three times the bulk modulus, 178.5 GPa by Reuss's bound, all at the volume that zero-point motion gives at 0 K. The first two multiply to the thermal pressure coefficient, by which the pressure rises at fixed volume: 6.84 MPa/K. The full quasi-harmonic approximation, which lets the crystal soften as it swells, gives 17.5 × 10⁻⁶/K, which differs by over 15%, and so isn't counted as a result. In our test on alkali halides it was 30 to 60% above measurement in PBEsol, and 10 to 25% in r²SCAN, while the first-order value was within 10% in both. Here the full approximation takes each frequency as a straight line in the strain. In our test on seven cubic crystals, a fifth to a third of its rise over the first-order value came from that simplification.", "The lowest third of the modes, at 104 cm⁻¹ on average and with 45% of their kinetic energy on Gd, have a Grüneisen parameter of 4.48, and add 8.4 × 10⁻⁶/K to the mean coefficient. For the middle third (278 cm⁻¹, 77% on O) those are 1.72 and 2.9, and for the highest (556 cm⁻¹, 98% on O) 1.33 and 1.5. Each parameter may be off by 0.4 or more. No mode at these wavevectors has a negative Grüneisen parameter.", "Zero-point motion changes the static crystal's volume by +0.62%, and warming to 300 K by a further +0.85%, which makes 13.49 Å³ per atom. That takes the bulk modulus from the static crystal's 182.4 GPa to 173.3. The heat capacity at 300 K is 20.1 J/(K·mol of atoms) at constant volume, and 20.7 at constant pressure.", "The calculated modes' frequencies follow, in cm⁻¹ at the volume of 0 K, with each one's Grüneisen parameter under an even pressure in brackets. At L, which stands for 50.0% of the zone: 31 (34), 52 (8.44), 52 (8.42), 59 (6.63), 59 (6.66), 2 × 80 (4.64), 80 (3.07), 80 (3.08), 96 (1.60), 108 (2.65), 110 (1.66), 110 (1.65), 116 (2.26), 116 (2.25), 132 (2.04), 147 (2.35), 147 (2.34), 151 (0.68), 151 (0.69), 154 (1.44), 156 (0.36), 170 (2.41), 170 (2.40), 192 (2.20), 202 (0.82), 214 (2.11), 2 × 243 (2.21), 248 (0.96), 273 (1.73), 2 × 284 (1.88), 2 × 296 (1.57), 2 × 304 (1.73), 314 (1.39), 316 (1.95), 317 (1.95), 353 (1.65), 2 × 368 (1.40), 2 × 384 (1.47), 2 × 400 (1.36), 401 (1.49), 405 (1.26), 432 (1.09), 2 × 498 (1.66), 517 (1.17), 2 × 523 (1.24), 528 (1.09), 606 (1.50), 610 (1.45), 2 × 615 (1.44), 2 × 617 (1.42), 684 (1.10), 773 (1.06), 2 × 785 (1.06). At X, which stands for 50.0% of the zone: 2 × 43 (16), 2 × 58 (9.15), 2 × 68 (3.32), 2 × 69 (6.25), 2 × 109 (2.99), 2 × 112 (0.67), 2 × 131 (1.08), 2 × 131 (2.72), 2 × 138 (1.44), 2 × 139 (1.42), 2 × 160 (1.68), 2 × 173 (2.04), 2 × 185 (0.30), 2 × 234 (1.96), 2 × 251 (2.48), 2 × 256 (2.29), 2 × 293 (1.20), 2 × 299 (1.58), 2 × 312 (1.98), 2 × 330 (1.40), 2 × 342 (1.66), 2 × 374 (1.52), 2 × 402 (1.28), 2 × 405 (1.39), 2 × 418 (1.19), 2 × 498 (1.73), 2 × 513 (1.25), 2 × 528 (1.13), 2 × 607 (1.47), 2 × 618 (1.44), 2 × 620 (1.40), 2 × 731 (1.08), 2 × 787 (1.06).", "In DFT the crystal has no imaginary mode at the wavevectors that were calculated for these numbers, near the volume that zero-point motion gives it. It is stable throughout the zone in the learned potential PET-OMat, on a structure that the potential relaxed and DFT didn't. Left out are defects, melting and other changes of phase, and any anharmonicity beyond the modes' shift with strain. The spins are held in their order of 0 K at every temperature, so the change of volume as that order is lost, as in Invar, is left out too, as is their heat capacity.", "A separate calculation of its harmonic spectrum, by frozen waves, found no imaginary mode at its own wavevectors."]}, "run_times": {"this_property": ["The learned potential PET-OMat, relaxation, and quasi-harmonic phonons in supercells (22-atom unit cell): 3.2 min on 4 vCPUs (AMD EPYC).", "r²SCAN single point, 68 runs (spin-polarised): from 19 s (22 atoms, 5×5×5 k-mesh) to 70 s (44 atoms, 18 k-points) on 16 vCPUs (AMD EPYC), summing to 48 min.", "Together these used 13 vCPU-hours."]}}